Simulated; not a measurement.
{"formula": "CaPtGa", "space_group": "Pnma", "property": "electric field gradients and quadrupole couplings", "method": {"name": "r²SCAN", "program": "dft", "known_error": "In our tests on 74 crystals, 83 quadrupole couplings of various elements lay typically 10% from the measured ones, and within 25% four times in five, though small ones can be far off."}, "notes": ["The gradients are for atoms at rest. Vzz is the tensor's principal value of largest size. A coupling is the size of eQVzz/h, for the isotope's tabulated quadrupole moment Q (Stone, IAEA, INDC(NDS)-0833, 2021).", "Spin–orbit coupling is left out, which can move the gradients at and beside Pt. In our tests it moved some heavy elements' by next to nothing, and Bi's in Bi₂Se₃ by over half."], "caution": "Some of these results are doubtful; see the notes after them.", "values": {"sites": {"Ca": {"Vzz_1e21_V_per_m2": 1.28, "asymmetry": 0.03, "isotope": "43Ca", "quadrupole_coupling_size_MHz": 1.27, "highest_NQR_line_MHz": 0.272}, "Pt": {"Vzz_1e21_V_per_m2": null}, "Ga": {"Vzz_1e21_V_per_m2": 3.62, "asymmetry": 0.64, "Vzz_axis": "along a (towards a neighbouring Pt)", "isotope": "69Ga", "quadrupole_coupling_size_MHz": 15.0, "highest_NQR_line_MHz": 7.99}}}, "structure": {"cell": {"a": 7.094, "b": 4.423, "c": 7.571}, "sites": [["Ca", "4c", 0.0133, 0.25, 0.1872], ["Pt", "4c", 0.294, 0.25, 0.8945], ["Ga", "4c", 0.163, 0.25, 0.575]], "relaxed_in": "r²SCAN", "starting_structure": "a measured one from the Crystallography Open Database"}, "ground_state": {"method": "r²SCAN", "program": "dft", "energy_above_hull_meV_per_atom": 0, "magnetic_order": "none"}, "notes_on_the_results": {"notes": ["In 10²¹ V/m², Vzz comes out as +17.0 (asymmetry 0.11) at Pt. That isn't given as a value, since it's what is left of large parts that cancel, on which our codes have disagreed.", "By Löwdin's projections, Ga's p orbital along the axis of Vzz holds 0.74 electrons, and the two across it 0.81 each on average. These counts move charge from anions to cations, so they compare only between sites with like neighbours, and to about 0.03 electron. So small an imbalance says little about the gradient.", "At Ca, a coarser mesh of k-points may change the gradient by up to a quarter, or by 0.04 × 10²¹ V/m² where it is small."]}, "run_times": {"this_property": ["r²SCAN single point with electric field gradients, 2 runs (12 atoms): 16 s (400 k-points) and 24 s (792 k-points) on 16 vCPUs (Intel Xeon).", "r²SCAN single point (12 atoms, 400 k-points): 9 s on 16 vCPUs (AMD EPYC).", "Together these used 13 vCPU-minutes."]}}